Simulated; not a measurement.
{"formula": "LiYF4", "space_group": "I4_1/a", "property": "relaxed structure and ground state", "method": {"name": "vdW-DF3-opt2", "program": "VASP 6.6.1", "in_general": "The crystal is relaxed with density functional theory in VASP, a plane-wave PAW code, using vdW-DF3-opt2, a nonlocal van der Waals functional, with spin. DFT starts from a learned potential's guess (PET-MAD or PET-OMat) where that lies near the starting structure, and from the starting structure too where the guess goes far. A few collinear magnetic orders are tried wherever a moment survives, and the relaxation keeps the starting symmetry unless such an order lowers it. All this is at 0 K, for perfectly ordered crystals, without zero-point energy, spin–orbit coupling or a Hubbard U. VASP gives the energies, forces and stresses, and our own optimiser moves the atoms and the cell, with the stress corrected for the finite cutoff."}, "values": {"volume_Å3_per_atom": 11.96, "density_g_per_cm3": 3.98, "formation_energy_eV_per_atom": -3.935, "band_gap_eV": 7.95, "least_direct_gap_eV": 8.0, "magnetic_order": "none"}, "structure": {"origin_choice": 2, "cell": {"a": 5.169, "c": 10.744}, "sites": [["Li", "4a", 0, 0.25, 0.125], ["Y", "4b", 0, 0.25, 0.625], ["F", "16f", 0.1644, 0.0304, 0.794]], "relaxed_in": "vdW-DF3-opt2", "starting_structure": "a measured one from the Crystallography Open Database", "before_relaxation": {"space_group": "I4_1/a", "origin_choice": 2, "cell": {"a": 5.164, "c": 10.741}, "sites": [["Li", "4a", 0, 0.25, 0.125], ["Y", "4b", 0, 0.25, 0.625], ["F", "16f", 0.1645, 0.0317, 0.7937]]}}, "measured": ["Measured at an unlisted temperature: a = 5.164 Å and c = 10.741 Å (Garcia and Ryan, Acta Crystallographica C, 1993; COD 2001129). The relaxed volume is 0.2% larger. In the measured cell, the relaxed fractional coordinates put every atom within 0.01 Å of its measured place."], "notes_on_the_results": {"notes": ["Relaxed LiYF₄: space group I4_1/a, 12 atoms in the primitive cell, 11.96 Å³ per atom, 3.98 g/cm³", "Neighbours: Li has 4 F at 1.89 Å [LiF₄ tetrahedron, angles 102 to 125°]. Y has 8 F (4 at 2.25 and 4 at 2.30 Å) [YF₈ triangular dodecahedron]. F has 1 Li at 1.89 Å and 2 Y at 2.25 and 2.30 Å. The shortest Li–Y distance is 3.65 Å, Li–Li 3.73 Å and Y–Y 3.73 Å.", "Formation energy: −3.935 eV per atom, from bcc Li (space group Im-3m), hcp Y (space group P6_3/mmc) and F₂ molecules.", "Magnetism: no moments survive from a start with parallel spins.", "Band gap (vdW-DF3-opt2): 7.95 eV, indirect, from the zone-boundary point k = (0, 0, 1) to Γ. The least direct gap is 8.00 eV, at Γ. Here k is in the reciprocal axes of the conventional cell."]}, "run_times": {"this_calculation": ["VASP, vdW-DF3-opt2 single point, 2 runs (12 atoms): 64 s (128 k-points) and 65 s (32 k-points, spin-polarised, light settings) on 16 vCPUs (AMD EPYC).", "The learned potential PET-OMat, finite-difference Hessian to precondition DFT's relaxation (12 atoms): 12 s on 4 vCPUs (AMD EPYC).", "VASP, vdW-DF3-opt2 relaxation (12 atoms, 32 k-points, 3 steps): 1.7 min on 16 vCPUs (AMD EPYC).", "VASP, vdW-DF3-opt2 single point with band energies (12 atoms, 75 k-points, bands at 86 k-points): 67 s on 16 vCPUs (AMD EPYC).", "Together these used 81 vCPU-minutes."]}}